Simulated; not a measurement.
{"formula": "IBrCl2", "space_group": "P-1", "property": "refractive index and optical absorption", "method": {"name": "r²SCAN+rVV10 by independent particles, moved to HSE06's gap, without excitons, local fields, phonons or spin–orbit coupling", "program": "dft", "known_error": "In our tests on three crystals of molecules or rare-gas atoms the refractive index was 6 to 9% too high, partly because their relaxed cells are denser than the measured ones."}, "notes": ["Local fields, which are strong in a molecule or a molecular ion, would lower the index most along its bonds, and can halve the birefringence. If p, d or f levels of I form a band edge, spin–orbit coupling mixes them, which can brighten a weak or forbidden transition, though not one that parity forbids, and can shrink the spread between polarisations.", "The onsets rest on HSE06's gap, which is too narrow in such crystals, and leave out excitons, which lower a real edge and so take back much of that error, or reverse it. In our two tests, that gap lay 0.3 and 0.4 eV above the measured edge of absorption.", "Coordinates of k are in the reciprocal axes of the conventional cell."], "caution": "The crystal's structure or ground state is in some doubt; see the notes after the results.", "values": {"refractive_index_at_long_wavelengths": 2.29, "electronic_permittivity": 5.26, "refractive_index_at_589_nm": 2.48, "refractive_index_at_589_nm_by_polarisation": {"at 51° from a": 1.71, "at 41° from b": 2.71, "at 37° from c": 2.86}, "birefringence_at_long_wavelengths": 0.923, "birefringence_at_589_nm": 1.155, "abbe_number": null, "onset_of_direct_absorption_at_1_per_μm_eV": 2.84, "onset_above_band_gap_eV": 0.45, "onset_of_direct_absorption_at_10_per_μm_eV": 3.5, "direct_absorption_at_589_nm_per_μm": 0, "efficiency_of_an_ideal_solar_cell_0.5_μm_thick_by_direct_absorption_percent": 7.1}, "structure": {"cell": {"a": 5.419, "b": 5.735, "c": 8.548, "alpha": 73.89, "beta": 78.53, "gamma": 82.03}, "sites": [["I", "2i", 0.1888, 0.5072, 0.1794], ["Br", "2i", 0.238, 0.2317, 0.4597], ["Cl", "2i", 0.1236, 0.789, 0.8606], ["Cl", "2i", 0.4714, 0.7876, 0.1909]], "relaxed_in": "r²SCAN+rVV10", "starting_structure": "a calculated one, made by putting other elements into a structure from the Materials Project or the Crystallography Open Database and relaxing it with the learned potential PET-OMat"}, "ground_state": {"method": "r²SCAN+rVV10", "program": "dft", "energy_above_hull_meV_per_atom": 1, "magnetic_order": "none"}, "notes_on_the_results": {"notes": ["Every transition is moved up by 0.81 eV, which makes the least direct gap 2.45 eV, as in HSE06. The band gap in HSE06 is 2.39 eV, and without phonons nothing is absorbed between the two.", "The transition across r²SCAN+rVV10's least direct gap, at the zone-boundary point k = (0.5, 0, 0.5), is forbidden or nearly so: its Kane energy 2|p|²/m is under 0.01 eV. The first transition at that point whose mean Kane energy is 1 eV or more lies 1.13 eV higher.", "Direct absorption that is under 1 per μm, but can still matter in a thick piece, begins at the least direct gap of 2.45 eV.", "Some polarisation reaches 1 per μm at 2.67 eV, and at 3.01 eV all of them do, a spread of 0.33 eV. The first polarisation lies at 45° from b and the last at 31° from c, 85° apart.", "Up to 9 eV, the mean ε₂, smoothed by 0.1 eV, has a peak of 11 at 4.1 eV.", "The mean index rises by 0.1908 from 656 to 486 nm, for an Abbe number of 7.8, which doesn't count, since the crystal absorbs at or near those wavelengths.", "Sunlight (AM1.5G) offers 7.7 mA/cm² above the band gap of 2.39 eV, of which a film 500 nm thick on a mirror, with no reflection at its front, absorbs 3.7 by direct transitions. With only the radiative loss of a perfect absorber with that gap, a film's efficiency would be 7.1%.", "The remaining notes are on the crystal's structure and ground state.", "In our tests on crystals of molecules, so narrow a gap in r²SCAN+rVV10 was typically 25 to 40% narrower than HSE06's, which may itself be too narrow."]}, "run_times": {"this_property": ["HSE06 single point with band energies (8 atoms, 48 k-points, bands at 5 k-points): 44 s on 16 vCPUs (Intel Xeon).", "r²SCAN+rVV10 single point with independent-particle optics (8 atoms, 75 k-points, 82 bands, k·p interpolation between the k-points): 97 s on 4 vCPUs (Intel Xeon).", "r²SCAN+rVV10 single point with independent-particle optics (8 atoms, 75 k-points, 1 k-point for the optics, 16 empty bands): 36 s on 4 vCPUs (Intel Xeon).", "Together these used 21 vCPU-minutes."]}}